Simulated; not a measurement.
{"formula": "Ti4Nb2In3", "space_group": "C2/m", "property": "relaxed structure and formation energy", "method": {"name": "r²SCAN", "program": "dft", "known_error": "On alloys and other crystals with few anions or none in our tests, it missed measured formation enthalpies by 0.05 eV per atom and volumes by 1.5% on average. Its competing phases and elements may have used any of our builds. Put on one zero, their energies agreed within 0.13 meV per atom in nine of ten, but about one magnetic run in fifty ended in another state."}, "notes": ["A learned potential took the relaxation's first steps, and DFT finished it. No distortion of lower symmetry was looked for, except any that an order of spins or orbitals brings, so the crystal may be unstable against one.", "The hull is built from a list of measured and predicted phases of these elements, in the same method. Most of those were relaxed by a learned potential and then loosely by DFT, which in a few left the potential's cell as it was.", "In our tests the cohesive energies of 22 transition metals missed by 0.4 eV per atom on average, and a compound carries its elements' errors in proportion.", "The states at the Fermi level are averaged over about 0.1 eV.", "A label such as Ti1 counts that element's sites, in the structure's order.", "The formation energy is relative to ω-Ti (lower in r²SCAN than its usual form), bcc Nb and tetragonal In.", "Our list of phases has no other structure of this formula, so none was compared."], "caution": "Some of these results are doubtful; see the notes after them.", "structure": {"cell": {"a": 14.385, "b": 3.265, "c": 7.738, "beta": 110.84}, "sites": [["Ti", "4i", 0.2001, 0, 0.3298], ["Ti", "4i", 0.4582, 0, 0.6663], ["Nb", "4i", 0.3268, 0, 0.997], ["In", "2a", 0, 0, 0], ["In", "4i", 0.1328, 0, 0.6623]], "relaxed_in": "r²SCAN", "before_relaxation": {"source": "a calculated one from the Alexandria database", "space_group": "C2/m", "cell": {"a": 14.234, "b": 3.384, "c": 7.533, "beta": 110.28}, "sites": [["Ti", "4i", 0.2038, 0, 0.3267], ["Ti", "4i", 0.4536, 0, 0.667], ["Nb", "4i", 0.3265, 0, 0.9938], ["In", "2a", 0, 0, 0], ["In", "4i", 0.1283, 0, 0.6623]]}}, "values": {"formation_energy_eV_per_atom": -0.143, "energy_above_hull_meV_per_atom": 74, "cohesive_energy_eV_per_atom": 4.45, "band_gap_eV": 0.0, "states_at_fermi_level_per_eV_per_atom": 0.67, "unenhanced_sommerfeld_coefficient_mJ_per_K2_per_mol_of_atoms": 1.57, "density_g_per_cm3": 7.06, "volume_Å3_per_atom": 18.87, "magnetic_order": "antiferromagnetic", "kind_of_order_is_decided_in_this_method": true, "net_moment_μB_per_formula_unit": 0.0, "dimensions_of_bonding": 3, "is_polar": false, "nearest_neighbours_Å": {"Nb–Nb": 2.76, "Ti–Ti": 2.81, "Ti–In": 2.89}, "neighbours": {"Ti1": "6 Ti (2 at 2.81, 2 at 3.00 and 2 at 3.26 Å), 4 In (2 at 2.89, 1 at 3.05 and 1 at 3.09 Å) and 2 Nb at 2.92 Å", "Ti2": "5 Ti (2 at 2.81, 1 at 3.20 and 2 at 3.26 Å), 6 In (2 at 2.91, 2 at 2.93 and 2 at 3.00 Å) and 1 Nb at 3.26 Å", "Nb": "4 Nb (2 at 2.76 and 2 at 3.26 Å), 3 Ti (2 at 2.92 and 1 at 3.26 Å) and 5 In (2 at 2.97, 2 at 2.98 and 1 at 3.06 Å)", "In1": "6 Ti (4 at 2.93 and 2 at 3.09 Å), 4 Nb at 2.97 Å and 2 In at 3.26 Å", "In2": "7 Ti at 2.89 to 3.05 Å, 3 Nb (2 at 2.98 and 1 at 3.06 Å) and 2 In at 3.26 Å"}, "lowest_mixture_of_other_formulas": [{"formula": "Ti3NbIn2", "space_group": "Cmmm", "share_of_atoms": 0.667, "formation_energy_eV_per_atom": -0.23, "structure_is_from": "Alexandria"}, {"formula": "TiNbIn", "space_group": "P6_3/mmc", "share_of_atoms": 0.333, "formation_energy_eV_per_atom": -0.193, "structure_is_by_analogy": true}], "energy_above_that_mixture_meV_per_atom": 74}, "notes_on_the_results": {"notes": ["Only some starts reach its moments, and DFT often gives such a metal moments that the real one lacks, so this one's may not be real.", "In its magnetic order, a distortion strains the crystal by up to 0.3% and shifts atoms by up to 0.02 Å, which is averaged out in the structure that is given."]}, "run_times": {"relaxation_and_ground_state": ["The learned potential PET-MAD, first guess at the structure, which DFT may not use (9 atoms): 10 s on 4 vCPUs (AMD EPYC).", "r²SCAN single point, 4 runs (9 atoms): from 14 s (288 k-points, light settings) to 35 s (60 k-points, spin-polarised) on 4 vCPUs, summing to 91 s.", "r²SCAN single point, 24 runs: from 12 s (9 atoms, 288 k-points, spin-polarised, light settings) to 63 s (18 atoms, 280 k-points, spin-polarised) on 16 vCPUs, summing to 12 min.", "r²SCAN relaxation, 4 runs: from 20 s (9 atoms, 240 k-points, 9 steps) to 1.7 min (9 atoms, 240 k-points, spin-polarised, 9 steps) on 16 vCPUs (AMD EPYC), summing to 3.7 min.", "r²SCAN single point with band energies (18 atoms, 280 k-points, bands at 354 k-points, spin-polarised): 1.7 min on 16 vCPUs (AMD EPYC).", "Together these used 4.7 vCPU-hours."]}}